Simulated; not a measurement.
{"formula": "Y2S3", "space_group": "C2/m", "property": "effective masses", "method": {"name": "r²SCAN+rVV10 without spin–orbit coupling or phonons, as the bare bands' conductivity masses, averaged over each edge's carriers at 300 K", "program": "The DFT code and BoltzTraP2 26.3.1", "known_error": "In our tests against HSE06 with spin–orbit coupling, r²SCAN's mean masses were 8% off for the electrons of 12 semiconductors and 13% off for the holes of nine, which were mostly too light."}, "notes": ["A carrier's mass is the harmonic mean over directions.", "The distance to the next band is the least at one k-point, among the states within 0.1 eV of the edge.", "Coordinates of k are in the reciprocal axes of the conventional cell.", "The remaining notes are on the crystal's structure and ground state.", "The gap in r²SCAN+rVV10 is typically 20 to 30% too narrow, by our tests."], "caution": "The crystal's structure or ground state is in some doubt; see the notes after the results.", "structure": {"cell": {"a": 6.833, "b": 11.81, "c": 6.717, "beta": 109.54}, "sites": [["Y", "2a", 0, 0, 0], ["Y", "2d", 0, 0.5, 0.5], ["Y", "4g", 0, 0.3304, 0], ["S", "4i", 0.2659, 0, 0.7594], ["S", "8j", 0.2489, 0.3387, 0.7602]], "relaxed_in": "r²SCAN+rVV10", "starting_structure": "a calculated one from the Alexandria database"}, "values": {"electron_mass_mₑ": 0.47, "electron_masses_by_direction_mₑ": {"along [101]": 0.35, "along b": 0.4, "along [10−1]": 0.9}, "electron_density_of_states_mass_mₑ": 0.7, "effective_density_of_conduction_states_at_300_K_per_cm3": 1.5e+19, "conduction_bottom_at": "zone-boundary point k = (0, 1, 0)", "distance_to_the_next_conduction_band_eV": 0.71, "hole_mass_mₑ": 1.0, "hole_masses_by_direction_mₑ": {"normal to the ab plane": 0.53, "along a": 1.8, "along b": 2.1}, "hole_density_of_states_mass_mₑ": 1.3, "effective_density_of_valence_states_at_300_K_per_cm3": 3.5e+19, "valence_top_at": "Γ", "distance_to_the_next_valence_band_eV": 0.03}, "ground_state": {"method": "r²SCAN+rVV10", "program": "dft", "energy_above_hull_meV_per_atom": 35, "magnetic_order": "none"}, "notes_on_the_results": {"notes": ["The remaining notes are on the crystal's structure and ground state.", "The crystal lies 35 meV per atom above another structure of this formula, one from the Materials Project in space group Pnma.", "Another structure of this formula, a measured one (COD 4030479) in space group P2_1/m, lies 25 meV per atom below the crystal."]}, "run_times": {"this_property": ["r²SCAN+rVV10 single point with band energies, 5 runs (10 atoms, 36 k-points): from 6 s (bands at 68 k-points) to 11 s (bands at 301 k-points) on 16 vCPUs (AMD EPYC), summing to 40 s.", "BoltzTraP2, band interpolation and Boltzmann transport (10 atoms, 5 bands, 588 irreducible k-points): 8 s on 4 vCPUs (AMD EPYC).", "Together these used 11 vCPU-minutes."]}}